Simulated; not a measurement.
{"film": "amorphous InGaZnO₄", "gas": "HF", "bond": "Zn–O", "reaction": "Zn–O + HF → Zn–F + H–O", "method": "Plane-wave PAW DFT in VASP 6.6.1, at Γ, in fixed periodic cells with one molecule and no spin. The learned potential PET-MAD, with D3(BJ), proposed paths from each bond's roomiest sides, chose the bonds that DFT repeats, and chose the optimiser's steps. r²SCAN+rVV10 converged every minimum and saddle on its own forces at 400 eV, and relaxed down both sides of each saddle. Vibrations, and the energies that an outcome or a doubt quotes, are also at those settings. The other energies are single points at those structures, at 600 eV and with harder PAW datasets for most non-metals, in r²SCAN+rVV10, r²SCAN, rev-vdW-DF2 and PBE0-D3(BJ), of which the last three may prefer other structures. The top and the products were also tried as a triplet and with opposed spins, in r²SCAN+rVV10.", "cells": "The film is modelled by 6 periodic cells, with no surface, which were chosen from 8 for a low energy and a wide gap. First the learned potential PET-MAD-S 1.6 quenched them from the melt at a median of about 60 K/ps, with springs to keep hot anions from pairing. r²SCAN, in an earlier build of our DFT code, then aged each by keeping whichever of over 100 local disturbances lowered it, and r²SCAN+rVV10 relaxed it to zero stress. This record uses 3 of them, with their atoms relaxed again in VASP.", "atoms_in_a_cell": {"Ga": 15, "In": 15, "O": 60, "Zn": 15}, "check_against_measurements": "These reactions missed our check against the literature, which is thin, and covers only H₂O and H₂ at Si–O, Ge–O, Si–Si and Si–N. With zero-point energies, r²SCAN+rVV10's lowest energies of reaction were 0.5 to 1.6 eV under four measured enthalpies, in silica, a sodium silicate and amorphous silicon, with one sign right. That mean error of 1.1 eV, or 530% of their size, misses both our first mark of 35% and the looser 0.3 eV that replaced it. Looking afterwards, we found each measured value between our lowest and typical ones, so these quickly made cells' most strained bonds are probably weaker than those that such measurements see. Only two of three measured orders were right, as H₂ came out harder to free from silicon than from its nitride. Two barriers met their mark of 25% on average, which says little: H₂'s release from silicon was 36% too high, and SiO₂'s typical barrier for H₂O matched a value that a model only extrapolates from the growth of cracks.", "known_errors": "In 14 such reactions of small molecules, all four functionals put the top too low against CCSD(T), by 0.16 to 0.23 eV on average (12 to 18%). So their agreement doesn't bound the error, and a rate may be 10³ to 10⁴ times too high at 25 °C, though tunnelling would raise the true one. Their energies of reaction were 0.03 to 0.05 eV off (4 to 8%). At 26 bonds in films, none of them a sulphide or selenide, our second DFT code agreed in r²SCAN+rVV10 to about 0.01 eV (1 to 2%). So did a 2×2×2 mesh, but for In₂O₃ and silicon's Si–Si, where it was 0.05 to 0.08 eV higher (3 to 13%). The search can miss the molecule's lowest pose near a bond, which leaves a barrier too low. The rest is by the learned potential. In a cell twice as wide, tops moved by 0.05 eV on average (3%) and products by 0.08 eV (13%), mostly down. The choice of random bonds leaves a typical value unsure by about 0.2 eV (11% of a top, and 27% of an energy of reaction), and a lowest value depends on these cells' few most strained bonds. The search is less sure in a film with a metal. In three of six such cases, twice the effort found a top or products 0.3 to 0.4 eV lower (about half the lowest values' mean size). It moved medians by up to 0.4 eV (45% of their mean size) for H₂O, and by up to 1.9 eV (160%) for HBr in Al₂O₃, so a large molecule's typical values in a dense film mean little.", "definitions": "The molecule H–Y splits across one of the film's bonds M–X, to give M–Y and X–H. Here M is Zn, X is O, and Y is the molecule's F. At a metal, Y usually ends among several cations, of which M is only one and needn't be the nearest, so a film's different bonds can give much the same products. Energies over the free gas include the strain of making room in a cell of fixed volume, which a surface would spare, and which can outweigh the bonds' own energies in a dense film or for a large molecule. The molecule reacts alone, inside the film. A second molecule, a surface, a charge or a radical can lower the barrier greatly. Other reactions, as where H goes to an atom that isn't bonded to M, weren't searched, and may be easier or end lower. These products too may lie lower once they have moved further apart. The top is the path's highest saddle, and the barrier counts from the lowest minimum found before it, which is usually the intact molecule near the bond or bound to M. Its way through the film to that minimum isn't included, and may be the slower step. The potential also proposed other forms of the molecule and of the products near the path's two ends, and the ways between those and the path weren't followed. The energy of reaction is that of the products' lowest form found. Where the film relaxed lower once the gas was taken away, energies count from that. Rates are for one bond, by harmonic transition-state theory, with no tunnelling or back reaction. Only the molecule, M, X and X's own H vibrate, none more softly than 60 cm⁻¹. A prefactor goes with the barrier as given, and so holds the zero-point term. The rate at 1 bar is the rate once there times the chance that a molecule is there, in equilibrium with an ideal gas, and free energies have each gas at 1 bar. The film needn't last at these temperatures.", "search": "The cells have 167 such bonds. The potential searched 24 at random, and 24 more whose tops or products were their cell's lowest in a quicker look at the rest. At the random ones it found the molecule falling apart once it was put there at 13, the molecule splitting at another bond first at 7 and products that didn't last at 4. Those counts aren't DFT's.", "summary_eV": {"the lowest top over the free gas": {"note": "Of the 6 bonds studied, the molecule falls apart from a start with the bond already open at 4 and falls apart with no barrier once it's put there at 2. The lowest start from which it falls apart lies about 0.1 eV under the free gas, in r²SCAN+rVV10. By the potential, the molecule splits at another bond first at 7 of 24 random bonds, so it may have easier ways to react."}, "the barrier at the bond with the lowest top": {"note": "Of the 6 bonds studied, the molecule falls apart from a start with the bond already open at 4 and falls apart with no barrier once it's put there at 2. By the potential, the molecule splits at another bond first at 7 of 24 random bonds, so it may have easier ways to react."}, "the lowest energy of reaction": {"r²SCAN+rVV10": -1.39, "r²SCAN": -1.18, "rev-vdW-DF2": -1.04, "PBE0-D3(BJ)": -1.17, "note": "With the gas taken from the path's start, the film relaxes to a form 0.18 eV over its first, so energies over the bare film may be too high by as much."}, "a typical top over the free gas": {"note": "Of the 3 typical bonds studied, the molecule falls apart from a start with the bond already open at 1 and falls apart with no barrier once it's put there at 2."}, "a typical barrier": {"note": "None is given at a metal, where it would mostly measure dragging a bound molecule from another cation to a crowded bond."}, "a typical energy of reaction": {"r²SCAN+rVV10": -0.23, "r²SCAN": -0.01, "rev-vdW-DF2": 0.12, "PBE0-D3(BJ)": 0.02, "note": "It's over 3 bonds. The potential found a path of this reaction's own at only 13 of 24 random bonds. M and X stay bonded at 1 of them. A doubt at one of them: With the gas taken from the path's start, the film relaxes to a form 0.11 eV over its first, so energies over the bare film may be too high by as much."}}, "methods_agree_on": {"the sign of the lowest energy of reaction": true, "the sign of a typical energy of reaction": false, "the order of their energies of reaction": true}, "bonds": [{"cell": 1, "atoms_M_and_X": [95, 76], "chosen_for": "low products", "outcome": "With the bond already open, the molecule falls apart. It was let go from a structure that the potential had relaxed with the molecule held together, which is no minimum, and which r²SCAN+rVV10 at 400 eV puts about 0.3 eV over the free gas. ", "over_the_free_gas_and_the_bare_film_eV": {"products": {"r²SCAN+rVV10": -1.39, "r²SCAN": -1.18, "rev-vdW-DF2": -1.04, "PBE0-D3(BJ)": -1.17}}, "r²SCAN+rVV10": {"zero-point_energies_to_add_eV": {"products": 0.13}, "bare_film": {"M's_neighbours_Å": "O 1.89, O 1.91, O 1.99, O 2.08", "X's_neighbours_Å": "Ga 1.91, Zn 1.99, In 2.07", "angles_at_X_from_M_degrees": [100, 116], "distances_Å": {"M–X": 1.99}, "Bader_charges": {"M": 1.28, "X": -1.27}, "gap_at_Γ_eV": {"r²SCAN+rVV10": 1.49, "PBE0-D3(BJ)": 3.42}}, "products": {"distances_Å": {"M–X": 3.37, "M–Y": 1.97, "Y–H": 1.5, "X–H": 0.98}, "Bader_charges": {"M": 1.3, "X": -1.3, "Y": -0.79, "H": 0.66}, "Y's_neighbours_Å": "Zn 1.97, In 2.10", "other_bonds_changed": {"made": {"Ga–O": 1, "In–F(Y)": 1}, "parted": {"In–O": 1}}, "gap_at_Γ_eV": {"r²SCAN+rVV10": 1.53, "PBE0-D3(BJ)": 3.46}}, "atoms_about_M_in_the_products_Å": "Zn(M) 0.00 0.00 0.00; O -0.75 0.46 1.67; O 1.26 1.24 -0.75; F(Y) 1.13 -1.62 -0.01; O -1.36 -1.24 -0.83; H(H) 0.56 -2.64 0.93; Zn -0.64 -2.26 -2.32; O 1.11 -1.47 -2.79; O(X) -0.13 -2.99 1.53; O 1.06 -0.89 3.12; In 2.68 -1.93 -1.39; In -1.91 -3.10 0.49; O 3.54 -1.10 0.48; Ga 0.52 -2.72 3.31; O -1.42 -2.50 3.64; O 2.53 -3.96 -1.09; O 2.21 -3.36 2.83; O -0.79 -5.02 -0.12; O -2.65 -4.47 2.03", "rates": {"25 °C": {"free_energy_of_reaction_eV": -0.85}, "400 °C": {"free_energy_of_reaction_eV": -0.27}, "900 °C": {"free_energy_of_reaction_eV": 0.49}}}, "doubts": ["Some of these results are doubtful; see the notes after them."], "notes_on_the_results": {"doubts": ["With the gas taken from the path's start, the film relaxes to a form 0.18 eV over its first, so energies over the bare film may be too high by as much."]}}, {"cell": 2, "atoms_M_and_X": [92, 36], "chosen_for": "being typical", "outcome": "With the bond already open, the molecule falls apart. It was let go from a structure that the potential had relaxed with the molecule held together, which is no minimum, and which r²SCAN+rVV10 at 400 eV puts about 1.1 eV over the free gas. ", "over_the_free_gas_and_the_bare_film_eV": {"products": {"r²SCAN+rVV10": -0.52, "r²SCAN": -0.31, "rev-vdW-DF2": -0.16, "PBE0-D3(BJ)": -0.36}}, "r²SCAN+rVV10": {"zero-point_energies_to_add_eV": {"products": 0.1}, "bare_film": {"M's_neighbours_Å": "O 2.02, O 2.06, O 2.08, O 2.08, O 2.09", "X's_neighbours_Å": "Zn 1.98, Zn 2.03, Zn 2.08, In 2.09", "angles_at_X_from_M_degrees": [86, 110, 116], "distances_Å": {"M–X": 2.08}, "Bader_charges": {"M": 1.33, "X": -1.26}, "gap_at_Γ_eV": {"r²SCAN+rVV10": 1.32, "PBE0-D3(BJ)": 3.24}}, "products": {"distances_Å": {"M–X": 2.92, "M–Y": 2.31, "Y–H": 2.6, "X–H": 1.0}, "Bader_charges": {"M": 1.3, "X": -1.28, "Y": -0.8, "H": 0.62}, "Y's_neighbours_Å": "In 2.15, Zn 2.31, In 2.56", "other_bonds_changed": {"made": {"In–F(Y)": 1}, "parted": {"In–O": 1}}, "gap_at_Γ_eV": {"r²SCAN+rVV10": 1.43, "PBE0-D3(BJ)": 3.38}}, "atoms_about_M_in_the_products_Å": "Zn(M) 0.00 0.00 0.00; O 0.15 -0.98 -1.68; O -0.76 1.80 -0.16; O 1.39 0.11 1.43; O -0.49 -2.00 0.88; H(H) -1.29 -0.68 1.73; F(Y) -2.18 -0.33 -0.69; Ga 0.25 -2.55 -0.73; O(X) -1.93 -0.07 2.19; Zn -1.63 1.89 1.64; O 2.74 -0.53 -1.08; In -2.13 1.53 -1.78; Ga -1.27 -1.48 -2.86; Ga -0.53 -3.03 2.45; In -3.78 -0.72 1.27; O -0.12 -2.05 3.89; O -3.71 -2.42 -0.06; Zn -1.24 -0.59 4.26; O -4.66 0.19 -0.43; O -3.08 -1.84 -3.06; In -4.63 -1.34 -1.80; O -4.68 0.88 2.38", "rates": {"25 °C": {"free_energy_of_reaction_eV": -0.01}, "400 °C": {"free_energy_of_reaction_eV": 0.56}, "900 °C": {"free_energy_of_reaction_eV": 1.28}}}}, {"cell": 2, "atoms_M_and_X": [93, 54], "chosen_for": "being typical", "outcome": "Once put beside the bond, the molecule falls apart with no barrier. It was let go from a structure that the potential had relaxed with the molecule held together, which is no minimum, and which r²SCAN+rVV10 at 400 eV puts about 1.0 eV over the free gas.", "over_the_free_gas_and_the_bare_film_eV": {"products": {"r²SCAN+rVV10": 0.05, "r²SCAN": 0.26, "rev-vdW-DF2": 0.46, "PBE0-D3(BJ)": 0.26}}, "r²SCAN+rVV10": {"zero-point_energies_to_add_eV": {"products": 0.12}, "bare_film": {"M's_neighbours_Å": "O 1.92, O 1.94, O 1.99, O 2.03", "X's_neighbours_Å": "Zn 1.94, Zn 1.99, Zn 2.10, In 2.20", "angles_at_X_from_M_degrees": [107, 108, 126], "distances_Å": {"M–X": 1.99}, "Bader_charges": {"M": 1.29, "X": -1.28}, "gap_at_Γ_eV": {"r²SCAN+rVV10": 1.32, "PBE0-D3(BJ)": 3.24}}, "products": {"distances_Å": {"M–X": 2.8, "M–Y": 2.11, "Y–H": 1.58, "X–H": 0.98}, "Bader_charges": {"M": 1.29, "X": -1.31, "Y": -0.81, "H": 0.63}, "Y's_neighbours_Å": "Zn 2.11, Zn 2.12, Zn 2.28", "other_bonds_changed": {"made": {"In–O(X)": 1, "Zn–F(Y)": 1}, "parted": {"O(X)–Zn": 1}}, "gap_at_Γ_eV": {"r²SCAN+rVV10": 1.38, "PBE0-D3(BJ)": 3.3}}, "atoms_about_M_in_the_products_Å": "Zn(M) 0.00 0.00 0.00; O 1.43 -1.23 0.09; O -1.12 0.46 1.48; O -0.13 0.59 -1.91; F(Y) 0.22 2.09 0.07; H(H) 1.49 1.37 0.68; O(X) 2.36 1.10 1.03; Ga 1.22 -2.38 -1.27; Ga -0.66 2.04 2.41; Zn 0.12 2.61 -1.99; In 2.97 -1.16 1.67; Zn 3.67 0.85 -0.45; O -2.06 3.04 1.41; O 0.76 3.26 2.18; Zn 1.93 3.53 0.48; O 1.81 3.53 -1.43; In 2.53 1.88 3.08; O -1.01 4.15 -1.53; O 4.66 -0.30 0.65; O 4.01 0.32 3.18; O 3.36 3.48 1.88", "rates": {"25 °C": {"free_energy_of_reaction_eV": 0.59}, "400 °C": {"free_energy_of_reaction_eV": 1.17}, "900 °C": {"free_energy_of_reaction_eV": 1.93}}}}, {"cell": 2, "atoms_M_and_X": [94, 89], "chosen_for": "a low top", "outcome": "With the bond already open, the molecule falls apart. It was let go from a structure that the potential had relaxed with the molecule held together, which is no minimum, and which r²SCAN+rVV10 at 400 eV puts about 0.0 eV under the free gas. ", "over_the_free_gas_and_the_bare_film_eV": {"products": {"r²SCAN+rVV10": -0.53, "r²SCAN": -0.31, "rev-vdW-DF2": -0.18, "PBE0-D3(BJ)": -0.31}}, "r²SCAN+rVV10": {"zero-point_energies_to_add_eV": {"products": 0.09}, "bare_film": {"M's_neighbours_Å": "O 1.91, O 1.98, O 2.00, O 2.00", "X's_neighbours_Å": "Ga 1.89, Zn 1.94, Zn 2.00, In 2.27", "angles_at_X_from_M_degrees": [111, 120, 122], "distances_Å": {"M–X": 2.0}, "Bader_charges": {"M": 1.29, "X": -1.28}, "gap_at_Γ_eV": {"r²SCAN+rVV10": 1.32, "PBE0-D3(BJ)": 3.24}}, "products": {"distances_Å": {"M–X": 3.17, "M–Y": 2.15, "Y–H": 1.43, "X–H": 1.01}, "Bader_charges": {"M": 1.31, "X": -1.32, "Y": -0.81, "H": 0.67}, "Y's_neighbours_Å": "Zn 2.15, Ga 2.38, In 2.60", "other_bonds_changed": {"made": {"In–O": 1}, "parted": {"In–O": 2}}, "gap_at_Γ_eV": {"r²SCAN+rVV10": 1.39, "PBE0-D3(BJ)": 3.31}}, "atoms_about_M_in_the_products_Å": "Zn(M) 0.00 0.00 0.00; O 0.40 1.55 -1.01; O -1.52 -1.21 0.22; O 1.50 -0.43 1.25; F(Y) -1.53 1.22 0.91; O 0.85 -1.53 -1.41; H(H) -0.39 1.83 1.54; Ga 2.12 -1.81 -0.04; Ga -1.12 2.55 -1.02; Zn -1.86 -1.52 2.05; O(X) 0.26 2.46 1.99; O -2.55 1.51 -1.60; In -3.40 -0.08 -0.33; Ga 0.98 1.76 3.61; O -1.54 3.86 0.20; O 2.71 2.24 2.66; O -0.72 1.13 4.21; Zn -1.23 3.78 2.16; In 1.91 3.94 1.58; O -2.61 3.01 3.15; O 0.16 5.13 2.47", "rates": {"25 °C": {"free_energy_of_reaction_eV": -0.03}, "400 °C": {"free_energy_of_reaction_eV": 0.55}, "900 °C": {"free_energy_of_reaction_eV": 1.29}}}}, {"cell": 2, "atoms_M_and_X": [96, 86], "chosen_for": "being typical", "outcome": "Once put beside the bond, the molecule falls apart with no barrier. It was let go from a structure that the potential had relaxed with the molecule held together, which is no minimum, and which r²SCAN+rVV10 at 400 eV puts about 1.1 eV over the free gas. M and X stay bonded in the products.", "over_the_free_gas_and_the_bare_film_eV": {"products": {"r²SCAN+rVV10": -0.23, "r²SCAN": 0.02, "rev-vdW-DF2": 0.06, "PBE0-D3(BJ)": 0.17}}, "r²SCAN+rVV10": {"zero-point_energies_to_add_eV": {"products": 0.12}, "bare_film": {"M's_neighbours_Å": "O 1.94, O 1.97, O 2.01, O 2.24, O 2.24", "X's_neighbours_Å": "Ga 1.85, Zn 1.97, In 2.18", "angles_at_X_from_M_degrees": [99, 126], "distances_Å": {"M–X": 1.97}, "Bader_charges": {"M": 1.32, "X": -1.29}, "gap_at_Γ_eV": {"r²SCAN+rVV10": 1.32, "PBE0-D3(BJ)": 3.24}}, "products": {"distances_Å": {"M–X": 2.03, "M–Y": 2.09, "Y–H": 2.11, "X–H": 0.98}, "Bader_charges": {"M": 1.35, "X": -1.32, "Y": -0.8, "H": 0.63}, "Y's_neighbours_Å": "Ga 2.08, Zn 2.09, In 2.25", "other_bonds_changed": {"made": {"Ga–O": 1, "Ga–F(Y)": 1, "In–O": 2, "In–F(Y)": 1}, "parted": {"In–O": 2, "In–O(X)": 1}}, "gap_at_Γ_eV": {"r²SCAN+rVV10": 1.31, "PBE0-D3(BJ)": 3.23}}, "atoms_about_M_in_the_products_Å": "Zn(M) 0.00 0.00 0.00; O 1.17 1.57 -0.37; O -1.13 0.95 1.37; O(X) -1.28 -1.46 -0.57; O 1.59 -0.86 1.06; F(Y) 0.65 -0.60 -1.90; O -1.18 1.29 -1.78; H(H) -1.10 -1.70 -1.51; Ga 0.61 1.42 -2.43; Ga -0.88 -2.70 0.79; O -1.51 -1.62 2.08; Ga -2.73 -0.29 1.55; O 2.64 -2.10 -1.75; In -2.03 -0.09 -3.23; In 0.88 -2.62 -2.84; O -1.04 -1.94 -3.39; O 2.17 0.79 -3.34; O -3.65 -0.48 -1.95; Zn -3.41 -2.26 -1.11; O -4.00 -1.34 0.57; O -0.23 0.74 -4.23; O -2.08 -3.98 0.30; O -2.46 -3.64 -2.26", "rates": {"25 °C": {"free_energy_of_reaction_eV": 0.32}, "400 °C": {"free_energy_of_reaction_eV": 0.91}, "900 °C": {"free_energy_of_reaction_eV": 1.68}}}, "doubts": ["Some of these results are doubtful; see the notes after them."], "notes_on_the_results": {"doubts": ["With the gas taken from the path's start, the film relaxes to a form 0.11 eV over its first, so energies over the bare film may be too high by as much."]}}, {"cell": 3, "atoms_M_and_X": [99, 87], "chosen_for": "a low top", "outcome": "With the bond already open, the molecule falls apart. It was let go from a structure that the potential had relaxed with the molecule held together, which is no minimum, and which r²SCAN+rVV10 at 400 eV puts about 0.1 eV under the free gas. ", "over_the_free_gas_and_the_bare_film_eV": {"products": {"r²SCAN+rVV10": -0.59, "r²SCAN": -0.37, "rev-vdW-DF2": -0.37, "PBE0-D3(BJ)": -0.31}}, "r²SCAN+rVV10": {"zero-point_energies_to_add_eV": {"products": 0.11}, "bare_film": {"M's_neighbours_Å": "O 1.92, O 1.97, O 1.98, O 2.05", "X's_neighbours_Å": "Ga 1.86, Ga 1.95, Zn 2.05, Zn 2.05", "angles_at_X_from_M_degrees": [99, 113, 126], "distances_Å": {"M–X": 2.05}, "Bader_charges": {"M": 1.31, "X": -1.29}, "gap_at_Γ_eV": {"r²SCAN+rVV10": 1.43, "PBE0-D3(BJ)": 3.34}}, "products": {"distances_Å": {"M–X": 2.96, "M–Y": 1.92, "Y–H": 1.61, "X–H": 0.99}, "Bader_charges": {"M": 1.33, "X": -1.33, "Y": -0.78, "H": 0.66}, "Y's_neighbours_Å": "Zn 1.92, Ga 2.29", "other_bonds_changed": {"made": {"Ga–O": 1, "O–Zn(M)": 1}}, "gap_at_Γ_eV": {"r²SCAN+rVV10": 1.44, "PBE0-D3(BJ)": 3.33}}, "atoms_about_M_in_the_products_Å": "Zn(M) 0.00 0.00 0.00; F(Y) 0.46 0.07 1.86; O -0.07 -1.01 -1.69; O -1.15 1.59 -0.58; O 1.91 0.59 -0.51; O -1.30 -1.52 0.92; H(H) 0.95 -1.41 1.46; Zn 1.55 0.13 -2.43; In -1.59 0.32 -2.40; O(X) 1.01 -2.40 1.41; Ga -1.52 -0.70 2.71; Ga -0.63 -3.31 0.30; O 0.70 -3.73 -0.95; O -1.11 0.79 3.83; O 3.47 -2.11 -0.27; Zn 2.27 -3.48 0.26; O -0.17 -1.56 3.96; Ga 1.07 -2.73 3.25; O -0.43 -4.82 1.34; O 2.89 -2.58 3.44", "rates": {"25 °C": {"free_energy_of_reaction_eV": -0.06}, "400 °C": {"free_energy_of_reaction_eV": 0.5}, "900 °C": {"free_energy_of_reaction_eV": 1.24}}}}], "run_times": ["r²SCAN+rVV10 relaxation of the film alone, in VASP, 3 runs (105 atoms): 842 to 3,823 s each on 16 vCPUs (AMD EPYC).", "a search for the reaction's paths with the learned potential PET-MAD and D3(BJ), 3 runs (107 atoms): 3,656 to 4,889 s each on 8 vCPUs (AMD EPYC).", "r²SCAN+rVV10 search for the saddle and its two sides, in VASP, with the learned potential PET-MAD choosing the steps, 6 runs (107 atoms): 1,540 to 5,138 s each on 16 vCPUs (AMD EPYC, Intel Xeon).", "r²SCAN+rVV10 relaxation of the products, in VASP, with the learned potential PET-MAD choosing the steps, 6 runs (107 atoms): 495 to 1,881 s each on 16 vCPUs (AMD EPYC, Intel Xeon).", "single points in r²SCAN+rVV10, then rev-vdW-DF2, then r²SCAN, then PBE0-D3(BJ), in VASP, 10 runs (2 to 107 atoms): 238 to 13,168 s each on 16 vCPUs (AMD EPYC, Intel Xeon).", "r²SCAN+rVV10 vibrations of the reacting atoms, by finite differences, in VASP, 12 runs (105 to 107 atoms): 1,682 to 4,792 s each on 16 vCPUs (AMD EPYC, Intel Xeon).", "r²SCAN+rVV10 single points with no spin, opposed spins and as a triplet, in VASP, 6 runs (107 atoms): 3,479 to 4,126 s each on 16 vCPUs (AMD EPYC, Intel Xeon).", "r²SCAN+rVV10 relaxation of the film once the gas is taken out, in VASP, with the learned potential PET-MAD choosing the steps, 6 runs (105 atoms): 1,139 to 4,461 s each on 16 vCPUs (AMD EPYC, Intel Xeon).", "r²SCAN+rVV10 relaxation and vibrations of the free gas, in VASP (2 atoms): 341 s on 16 vCPUs (Intel Xeon)."]}